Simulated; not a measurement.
{"formula": "Na2BeTiS4", "space_group": "I-4", "property": "refractive index and optical absorption", "method": {"name": "r²SCAN by independent particles, moved to HSE06's gap, without excitons, local fields, phonons or spin–orbit coupling", "program": "dft", "known_error": "In our tests on 54 crystals with direct gaps over 1.2 eV, it missed the refractive index measured below the gap by 3% on average, while Abbe numbers were about a quarter too high, and absorption near the edge was often only half the measured."}, "notes": ["The onsets share the error of HSE06's gap. In our tests on 150 semiconductors to which it gave 1 to 4 eV, HSE06 missed the measured gap by 0.3 eV on average, and was up to about 1 eV too narrow in ionic ones.", "Coordinates of k are in the reciprocal axes of the conventional cell.", "The remaining notes are on the crystal's structure and ground state.", "The gap in r²SCAN is typically 20 to 30% too narrow, by our tests."], "values": {"refractive_index_at_long_wavelengths": 2.19, "electronic_permittivity": 4.79, "refractive_index_at_589_nm": 2.33, "refractive_index_at_589_nm_by_polarisation": {"across c": 2.35, "along c": 2.3}, "birefringence_at_long_wavelengths": 0.039, "birefringence_at_589_nm": 0.05, "abbe_number": 10, "onset_of_direct_absorption_at_1_per_μm_eV": 3.39, "onset_above_band_gap_eV": 0.13, "onset_of_direct_absorption_at_10_per_μm_eV": 3.52, "direct_absorption_at_589_nm_per_μm": 0, "efficiency_of_an_ideal_solar_cell_0.5_μm_thick_by_direct_absorption_percent": 1.7}, "structure": {"cell": {"a": 6.115, "c": 9.458}, "sites": [["Na", "2a", 0, 0, 0], ["Na", "2c", 0, 0.5, 0.25], ["Be", "2b", 0, 0, 0.5], ["Ti", "2d", 0, 0.5, 0.75], ["S", "8g", 0.1703, 0.239, 0.6202]], "relaxed_in": "r²SCAN", "starting_structure": "a calculated one from the Alexandria database"}, "ground_state": {"method": "r²SCAN", "program": "dft", "energy_above_hull_meV_per_atom": 87, "magnetic_order": "none"}, "notes_on_the_results": {"notes": ["Every transition is moved up by 0.80 eV, which makes the least direct gap 3.38 eV, as in HSE06. The band gap in HSE06 is 3.26 eV, and without phonons nothing is absorbed between the two.", "The transition across r²SCAN's least direct gap, at the zone-boundary point k = (0, 0, 1), is weak: its Kane energy 2|p|²/m is 0.28 eV, as a mean over polarisations (0.41 across c and 0.00 along c). That is summed over the 2 transitions within about 0.03 eV of the lowest. The first transition at that point whose mean Kane energy is 1 eV or more lies 0.94 eV higher.", "The polarisations' onsets lie close together: their spread, from where one reaches 1 per μm to where all do, is 0.01 eV.", "Up to 10 eV, the mean ε₂, smoothed by 0.1 eV, has peaks of 8.5 at 4.9 eV and 4.4 at 8.4 eV."]}, "run_times": {"this_property": ["HSE06 single point with band energies (8 atoms, 4×4×4 k-mesh, bands at 1 k-point): 11 s on 16 vCPUs (Intel Xeon).", "r²SCAN single point with independent-particle optics (8 atoms, 5×5×5 k-mesh, 67 bands, k·p interpolation between the k-points): 43 s on 4 vCPUs (Intel Xeon).", "r²SCAN single point with independent-particle optics (8 atoms, 5×5×5 k-mesh, 1 k-point for the optics, 21 empty bands): 19 s on 4 vCPUs (Intel Xeon).", "Together these used 7.1 vCPU-minutes."]}}